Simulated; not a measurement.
{"formula": "La4MgNi", "space_group": "F-43m", "property": "Bader charges", "method": {"name": "r²SCAN, with Bader's analysis of the density", "program": "our DFT code", "known_error": "In our tests on over 100 crystals, our DFT code's and VASP's mean charges of an element differed by 0.01 e in the median, and by about 0.3 e at most, in perchlorates, where our DFT code's match a calculation with all the electrons."}, "notes": ["Sites are numbered by element in the order of the structure's list, and are given only where an element's atoms differ by 0.05 e or more.", "A Bader charge is not an oxidation state: in a salt it's usually smaller, and in an alloy it also counts how the atoms share the space.", "Our own script averages the atoms' charges, and gives any maximum of the density on a bond between two like atoms of a non-metal or metalloid to those atoms.", "Electrons between the atoms, as in an electride, count as an atom's unless the density has a maximum there."], "structure": {"cell": {"a": 14.285}, "sites": [["La", "16e", 0.0946, 0.0946, 0.0946], ["La", "24f", 0.3119, 0, 0], ["La", "24g", 0.5598, 0.25, 0.25], ["Mg", "16e", 0.3277, 0.3277, 0.3277], ["Ni", "16e", 0.8921, 0.8921, 0.8921]], "relaxed_in": "r²SCAN", "starting_structure": "a calculated one from the Materials Project"}, "values": {"mean_charges_e": {"La": 0.6, "Mg": -0.6, "Ni": -1.67}, "charges_of_unlike_sites_e": {"La1": 0.81, "La2": 0.39, "La3": 0.66}, "mean_basin_volumes_Å3": {"La": 31.4, "Mg": 29.1, "Ni": 26.1}, "electrons_outside_the_atoms_per_formula_unit": 0.11}, "ground_state": {"method": "r²SCAN", "program": "our DFT code", "energy_above_hull_meV_per_atom": 2, "magnetic_order": "none"}, "notes_on_the_results": {"notes": ["The density has maxima away from the nuclei, whose 0.11 electrons per formula unit belong to no atom."]}, "run_times": {"this_property": ["Our DFT code, r²SCAN single point with Bader charges (24 atoms, 5×5×5 k-mesh): 31 s on 16 vCPUs (AMD EPYC)."]}}